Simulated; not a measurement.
{"formula": "BaAl3Br12", "space_group": "R3c", "property": "electric field gradients and quadrupole couplings", "method": {"name": "r²SCAN+rVV10", "program": "dft", "known_error": "In our tests on 74 crystals, none a known magnet or with a U, 83 quadrupole couplings lay typically 10% from the measured ones, but small ones can be far off, and in four salts with nearly degenerate d orbitals Fe's Mössbauer splittings were mostly 1.6 to 3 times too large."}, "notes": ["The gradients are for atoms at rest. Vzz is the tensor's principal value of largest size. A coupling is the size of eQVzz/h, for the isotope's tabulated quadrupole moment Q (Stone, IAEA, INDC(NDS)-0833, 2021). A site's number counts its element's sites in the structure's order.", "The gradients are those of the magnetic state, whose order, uneven filling of the orbitals or slight distortion can give a site a gradient or an asymmetry that the structure's symmetry forbids. Where it makes a site's atoms differ, the largest is given. An NQR line leaves out the hyperfine field of that order, which would split it.", "The remaining notes are on the crystal's structure and ground state.", "Without a U, r²SCAN+rVV10 can turn an insulating oxide or halide with moments into a metal.", "r²SCAN+rVV10 can give a metal moments that are too large, or that the real one lacks, and can choose the wrong order."], "caution": "Some of these results are doubtful; see the notes after them.", "structure": {"cell": {"a": 11.463, "c": 33.781}, "sites": [["Ba", "6a", 0, 0, 0], ["Al", "18b", 0.0118, 0.3788, 0.2781], ["Br", "18b", 0.0437, 0.5255, 0.9526], ["Br", "18b", 0.0712, 0.5403, 0.7262], ["Br", "18b", 0.1183, 0.242, 0.9325], ["Br", "18b", 0.1718, 0.3175, 0.1681]], "relaxed_in": "r²SCAN+rVV10", "starting_structure": "a calculated one from the Alexandria database"}, "values": {"sites": {"Ba": {"Vzz_1e21_V_per_m2": -0.59, "asymmetry": 0.0, "isotope": "137Ba", "quadrupole_coupling_size_MHz": 3.39, "highest_NQR_line_MHz": 1.69}, "Al": {"Vzz_1e21_V_per_m2": -1.02, "asymmetry": 0.28, "isotope": "27Al", "quadrupole_coupling_size_MHz": 3.6, "highest_NQR_line_MHz": 1.06}, "Br1": {"Vzz_1e21_V_per_m2": 23.4, "asymmetry": 0.81, "Vzz_axis": "towards a neighbouring Al", "isotope": "79Br", "quadrupole_coupling_size_MHz": 174, "highest_NQR_line_MHz": 96.2}, "Br2": {"Vzz_1e21_V_per_m2": 25.0, "asymmetry": 0.18, "Vzz_axis": "towards a neighbouring Al", "isotope": "79Br", "quadrupole_coupling_size_MHz": 187, "highest_NQR_line_MHz": 93.8}, "Br3": {"Vzz_1e21_V_per_m2": 24.2, "asymmetry": 0.29, "Vzz_axis": "towards a neighbouring Al", "isotope": "79Br", "quadrupole_coupling_size_MHz": 181, "highest_NQR_line_MHz": 91.7}, "Br4": {"Vzz_1e21_V_per_m2": 20.3, "asymmetry": 0.41, "Vzz_axis": "towards a neighbouring Al", "isotope": "79Br", "quadrupole_coupling_size_MHz": 152, "highest_NQR_line_MHz": 77.9}}}, "ground_state": {"method": "r²SCAN+rVV10", "program": "dft", "energy_above_hull_meV_per_atom": 83, "magnetic_order": "ferromagnetic", "kind_of_order_is_decided_in_this_method": false}, "notes_on_the_results": {"notes": ["By Löwdin's projections, Br1's p orbital along the axis of Vzz holds 1.63 electrons, and the two across it 1.84 each on average; Br2's p orbital along the axis of Vzz holds 1.63 electrons, and the two across it 1.86 each on average; Br3's p orbital along the axis of Vzz holds 1.64 electrons, and the two across it 1.86 each on average. These counts move charge from anions to cations, so they compare only between sites with like neighbours, and to about 0.03 electron. In our tests such counts followed large changes of a gradient, but not always those of about 10%.", "At Ba and Al, a coarser mesh of k-points may change the gradient by up to a quarter, or by 0.04 × 10²¹ V/m² where it is small.", "Where the asymmetry is near 1, Vzz's sign and axis say little.", "The remaining notes are on the crystal's structure and ground state.", "The crystal's relaxation moved far from the starting structure.", "The magnetic order is undecided, since a rougher run with opposed spins, which are slight within the atomic spheres, ended near or below parallel spins and wasn't followed up.", "The ground state's Fermi level lies less than 0.1 eV below a gap of about 5.2 eV, with 2 holes between them for every 32 atoms."]}, "run_times": {"this_property": ["r²SCAN+rVV10 single point with electric field gradients, 2 runs (32 atoms, spin-polarised): 95 s (50 k-points) and 4.8 min (108 k-points) on 16 vCPUs.", "r²SCAN+rVV10 single point (32 atoms, 108 k-points, spin-polarised): 5.2 min on 16 vCPUs (Intel Xeon).", "Together these used 3.1 vCPU-hours."]}}